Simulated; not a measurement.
{"formula": "Li3YSe3", "space_group": "R-3", "property": "spin–orbit splittings at the band edges", "method": {"name": "r²SCAN with spin–orbit coupling", "program": "dft", "known_error": "In our tests on 11 semiconductors with no atom heavier than tellurium, r²SCAN's split-off energies were typically 5% under the measured ones (in Carrier and Wei, arXiv:cond-mat/0403409), while its gaps are usually too narrow, and its spin splittings have had only one test against measurement (Sakano et al., arXiv:1205.3005)."}, "notes": ["The bands, and so the gap, were made self-consistent with spin–orbit coupling, with no atom moved.", "The crystal has an inversion, which with time reversal keeps every level twofold, so no band's spins are split.", "Coordinates of k are in the reciprocal axes of the conventional cell.", "The remaining notes are on the crystal's structure and ground state.", "The gap in r²SCAN is typically 20 to 30% too narrow, by our tests."], "values": {"r²SCAN_gap_without_the_coupling_eV": 2.94, "r²SCAN_gap_with_the_coupling_eV": 2.85, "valence_top_at": "Γ", "conduction_bottom_at": "zone-boundary point k = (0.5, 0, 0.5)", "valence_split_off_energy_eV": 0.4, "valence_spin_splitting_meV": 0, "valence_spin_splitting_coefficient_α_eV_Å": 0, "conduction_spin_splitting_meV": 0, "conduction_spin_splitting_coefficient_α_eV_Å": 0}, "structure": {"cell": {"a": 7.294, "c": 20.163}, "sites": [["Li", "18f", 0.0091, 0.3069, 0.1212], ["Y", "6c", 0, 0, 0.3339], ["Se", "18f", 0.0042, 0.3635, 0.9171]], "relaxed_in": "r²SCAN", "starting_structure": "a calculated one from the Alexandria database"}, "ground_state": {"method": "r²SCAN", "program": "dft", "energy_above_hull_meV_per_atom": 24, "magnetic_order": "none"}, "notes_on_the_results": {"notes": ["Without the coupling, the valence edge at Γ has three levels within 160 meV. With it, the second pair of levels there lies 122 meV lower than the first, and the third 476 meV lower. That fits one threefold level which the crystal field has split, with a split-off energy of 396 meV, though the levels' orbitals weren't examined.", "Without the coupling, the conduction edge isn't a threefold level that lies clear of the other bands, so it gets no split-off energy."]}, "run_times": {"this_property": ["r²SCAN+SOC single point with band energies (14 atoms, 50 k-points, with a search for the band edges over many further k-points): 8 s on 16 vCPUs (AMD EPYC)."]}}